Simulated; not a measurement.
{"formula": "RuP2", "space_group": "Pnnm", "property": "the gap and the moments in HISS, a hybrid with two range separations", "method": {"name": "a middle-range hybrid, starting from the crystal as relaxed in r²SCAN", "program": "dft", "run_in": "HISS", "in_general": "HISS has exact exchange only at middle range (Lucero et al., 2012). Spin–orbit coupling and zero-point motion are left out. Allowing for those, in our tests it usually beat HSE06 in main-group semiconductors above 1.5 eV (tetrahedral ones mostly within 0.3), copper and silver halides, and wide-gap ionic crystals, though there it stays too narrow. Narrower gaps were too wide, and transition-metal oxides' by up to 3 eV. The DFT code gives the levels and the moments, and our own scripts find the band edges among them.", "caveats": ["The authors of HISS fitted its three parameters partly to the band gaps of a small set of solids, and this crystal may have been among them."]}, "notes": ["The DFT code calculated the crystal as relaxed in r²SCAN, with no atom moved, in HISS, which has exact exchange only at middle range, on PBE: at most 36%, where two electrons are 0.8 Å apart, and none where they meet or are far apart."], "values": {"band_gap_by_HISS_in_eV": 1.33, "excess_of_the_least_direct_gap_over_the_band_gap_by_HISS_in_eV": 0.83}, "structure": {"cell": {"a": 5.116, "b": 5.902, "c": 2.896}, "sites": [["Ru", "2a", 0, 0, 0], ["P", "4g", 0.1628, 0.3736, 0]], "relaxed_in": "r²SCAN", "starting_structure": "a measured one from the Crystallography Open Database"}, "notes_on_the_results": {"notes": ["Band gap (HISS): 1.33 eV, indirect, from a point near k = (0.49, 0.5, 0.14) to a point near k = (0, 0, 0.2). The least direct gap is 2.16 eV, at a point near k = (0, 0.27, 0.24). r²SCAN's own gap is 0.62 eV, and its least direct gap is 1.12 eV. Here k is in the reciprocal axes of the conventional cell."]}, "run_times": {"this_calculation": ["HISS single point with band energies (6 atoms, 250 k-points, bands at 7 k-points): 71 s on 16 vCPUs (Intel Xeon)."]}}